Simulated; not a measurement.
{"formula": "BaSrMgTe3", "space_group": "Pnma", "property": "effective masses", "method": {"name": "r²SCAN+rVV10 without spin–orbit coupling or phonons, as the bare bands' conductivity masses, averaged over each edge's carriers at 300 K", "program": "The DFT code and BoltzTraP2 26.3.1", "known_error": "In our tests against HSE06 with spin–orbit coupling, r²SCAN's mean masses were 8% off for the electrons of 12 semiconductors and 13% off for the holes of nine, which were mostly too light."}, "notes": ["A carrier's mass is the harmonic mean over directions.", "The distance to the next band is the least at one k-point, among the states within 0.1 eV of the edge.", "Spin–orbit coupling on its heavy atoms can change the masses markedly.", "The remaining notes are on the crystal's structure and ground state.", "The gap in r²SCAN+rVV10 is typically 20 to 30% too narrow, by our tests.", "With spin–orbit coupling a gap in r²SCAN+rVV10 is usually too narrow, so it needn't be nearer the real one than the gap without."], "caution": "The crystal's structure or ground state is in some doubt; see the notes after the results.", "values": {"electron_mass_mₑ": 0.41, "electron_masses_by_direction_mₑ": {"along b": 0.28, "along a": 0.44, "along c": 0.67}, "electron_density_of_states_mass_mₑ": 0.43, "effective_density_of_conduction_states_at_300_K_per_cm3": 7.1e+18, "conduction_bottom_at": "Γ", "distance_to_the_next_conduction_band_eV": 0.14, "hole_mass_mₑ": 1.0, "hole_masses_by_direction_mₑ": {"along c": 0.76, "along a": 0.98, "along b": 1.6}, "hole_density_of_states_mass_mₑ": 1.1, "effective_density_of_valence_states_at_300_K_per_cm3": 2.9e+19, "valence_top_at": "Γ", "distance_to_the_next_valence_band_eV": 0.0}, "structure": {"cell": {"a": 9.724, "b": 4.729, "c": 18.441}, "sites": [["Ba", "4c", 0.0744, 0.25, 0.2089], ["Sr", "4c", 0.2477, 0.25, 0.9597], ["Mg", "4c", 0.1257, 0.25, 0.6328], ["Te", "4c", 0.0128, 0.25, 0.4044], ["Te", "4c", 0.192, 0.25, 0.7793], ["Te", "4c", 0.3783, 0.25, 0.5646]], "relaxed_in": "r²SCAN+rVV10", "starting_structure": "a calculated one from the Open Quantum Materials Database"}, "ground_state": {"method": "r²SCAN+rVV10", "program": "dft", "energy_above_hull_meV_per_atom": 31, "magnetic_order": "none"}, "notes_on_the_results": {"notes": ["The remaining notes are on the crystal's structure and ground state.", "The ground state's band edges weren't searched for again with spin–orbit coupling, so its gap with that may be too wide."]}, "run_times": {"this_property": ["r²SCAN+rVV10 single point with band energies, 6 runs (24 atoms, 12 k-points): from 23 s (bands at 22 k-points) to 1.9 min (bands at 164 k-points) on 16 vCPUs (AMD EPYC), summing to 7.3 min.", "BoltzTraP2, band interpolation and Boltzmann transport (24 atoms, 10 bands, 446 irreducible k-points): 7 s on 4 vCPUs (Intel Xeon).", "Together these used 1.9 vCPU-hours."]}}